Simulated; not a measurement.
{"material": "amorphous SiO₂/largely crystalline HfO₂ with an oxide layer of 50% U and 50% Zr", "family": "dipole layers between amorphous silica and largely crystalline hafnia", "design": {"dopant": "U", "codopant": "Zr", "share": 50}, "added_cations_1e14_per_cm2": {"U": 3.63, "Zr": 3.63}, "method": "Learned potentials made this structure. NEP89 quenched the two films, and PET-MAD relaxed them, and then, with every mass set to 25 u, melted the middle of the stack at 5000 K, held it at 3200 K for 4.5 ps, cooled it to 1400 K in 9 ps and then to 100 K, and relaxed it. r²SCAN at 500 eV (PAW, Γ point, dipole correction) then relaxed it for up to 12 steps, towards 0.12 eV/Å. Atoms tagged 0 stayed where the potentials put them, and those tagged 2 moved as one body. The undoped stacks' and crystalline oxides' values were calculated beforehand in the DFT code, with the same PAW files. A threshold shift is the vacuum step of a blank, which is the same stack with a layer of HfO₂, less this stack's.", "check_against_measurements": "This method missed its check: for six elements, differences between mean shifts were 0.32 V off, where 0.25 was allowed and predicting no change gives 0.44. That supports a large change's direction, and not its size. The other quantities are unchecked. No measured shift was compared for U. No measured shift was compared for Zr.", "limits": "There is no silicon channel, gate metal or fixed charge, and the layer was put at the interface by hand. The potentials have no explicit long-range electrostatics. PET-MAD's energies favour large dipoles more than r²SCAN's do, so it probably exaggerates differences between layers. The slab's free faces can set its gap. The melt's height is fixed by an assumed volume for each oxide, which the added thickness mostly repeats.", "note": "This is one small glass. Its step scatters from glass to glass by 0.6 to 1.2 V, depending on the layer, so only the mean of many is a prediction. A state's shares are as the DFT code divides it among the atoms, and another division would give other shares.", "zero_of_the_shifts": "The blank only adds HfO₂ to HfO₂, which should shift nothing, yet its vacuum step lies 0.26 ± 0.05 V from that of the stack with no layer, for an unknown cause. So the zero of these shifts is unsure by about that much, and those from the blank were mostly more negative than the measured ones. This layer's mean shift is negative from the blank and positive from the stack with no layer, so the calculation doesn't show which way it moves a threshold.", "threshold_shift_of_all_cells_V": {"mean": -0.184, "standard_error": 0.067, "cells": 123, "mean_from_the_stack_with_no_layer": 0.084}, "r2SCAN": {"vacuum_step_hafnia_less_silica_eV": -0.367, "slab_gap_eV": 0.777, "highest_filled_state_shares": {"O": 0.95, "Si": 0.0, "Hf": 0.05, "U": 0.0, "Zr": 0.0}, "lowest_empty_state_shares": {"O": 0.11, "Si": 0.0, "Hf": 0.0, "U": 0.89, "Zr": 0.0}, "threshold_shift_V": -0.429, "largest_force_left_eV_per_angstrom": 0.158, "dopants": {"U": {"effective_coordination_number": 5.12, "oxygen_bond_angstrom": 2.061, "share_of_its_oxygens_on_Si": 0.32, "share_of_its_oxygens_on_Hf": 0.36}, "Zr": {"effective_coordination_number": 4.76, "oxygen_bond_angstrom": 2.047, "share_of_its_oxygens_on_Si": 0.06, "share_of_its_oxygens_on_Hf": 0.5}}, "Si_O_Si_bridges": 42, "oxygens_on_one_Si": 12, "O_O_bonds": 0}, "structure_from_the_learned_potentials": {"cell_angstrom": [10.5, 10.5, 30.0], "elements": "O Si O O Si O O O Si O O O Si Si O O Si O O Si Si Si O O O O O O O Si Si O O Si O Si Si O Si O O O O O O O Si O O Si O Si O Si O Si O O O Si O O O Si O O Si Si O O O O O O Hf O O Hf O Hf O Hf O O Hf O O O O O O Hf O O Hf Hf O O Hf O Hf O O O O O O Hf Hf Hf O Hf O Hf Hf O Hf O O O O Hf O O O Hf Hf O O Hf O O O Hf O O Hf O O O Hf O O O O O U O O O O O O U Zr O O O U O O O O U Zr O O O O Zr Zr O", "tags": "1110100111100111100000000110110111001101000010001111101001101001000010112221222212112121221121211111221121111122211211221122122112221211122212211111111111111111111111111111", "positions_angstrom": [[2.819, 9.533, 16.054], [10.193, 9.882, 11.957], [5.95, 6.153, 9.184], [5.727, 4.44, 7.398], [9.068, 6.251, 13.299], [9.86, 3.636, 5.999], [4.069, 10.345, 7.737], [7.57, 7.68, 10.369], [9.101, 2.005, 12.809], [6.894, 3.874, 9.786], [7.624, 5.81, 12.529], [3.89, 1.062, 5.395], [5.192, 7.603, 6.183], [4.68, 8.531, 11.768], [1.228, 4.486, 10.121], [3.213, 5.808, 9.193], [1.616, 5.887, 9.306], [2.062, 2.992, 5.747], [9.553, 6.292, 6.157], [6.739, 4.906, 8.556], [4.602, 10.347, 6.192], [10.162, 10.208, 6.625], [0.714, 2.523, 7.935], [4.682, 3.587, 5.311], [3.867, 2.398, 7.653], [8.829, 7.8, 12.722], [2.854, 1.602, 12.149], [0.279, 1.008, 5.827], [8.938, 2.296, 9.37], [8.533, 8.631, 9.482], [3.622, 2.554, 6.034], [0.743, 6.75, 10.424], [4.358, 7.825, 10.321], [7.446, 7.349, 11.934], [6.201, 0.14, 6.36], [4.479, 6.776, 9.026], [3.081, 0.652, 15.899], [0.711, 1.654, 10.295], [4.22, 1.172, 8.679], [3.089, 0.866, 9.814], [7.399, 4.626, 5.423], [4.439, 8.884, 5.485], [8.222, 4.952, 7.87], [5.248, 6.187, 5.388], [5.485, 1.557, 9.578], [1.017, 6.368, 7.864], [5.783, 4.693, 5.806], [9.318, 7.638, 8.492], [0.263, 3.961, 15.99], [0.118, 5.33, 11.027], [6.305, 8.623, 18.894], [1.951, 0.909, 10.992], [8.703, 1.614, 14.363], [8.778, 4.847, 6.323], [6.097, 8.046, 12.408], [7.301, 9.563, 6.862], [8.658, 9.953, 6.084], [8.048, 2.883, 11.905], [0.002, 2.778, 12.975], [10.303, 7.266, 7.248], [5.02, 10.137, 11.378], [10.142, 0.188, 8.179], [4.367, 7.405, 7.553], [8.321, 3.417, 10.384], [7.586, 9.566, 8.465], [0.325, 8.695, 6.594], [10.347, 1.604, 8.946], [0.586, 2.57, 6.319], [9.226, 4.752, 10.461], [6.732, 8.081, 6.46], [9.555, 9.238, 10.568], [3.664, 8.659, 12.994], [8.733, 9.297, 22.675], [5.233, 6.574, 22.874], [1.734, 8.048, 24.26], [6.85, 2.64, 20.9], [3.475, 1.652, 24.684], [10.48, 0.212, 23.154], [5.226, 4.044, 22.677], [10.48, 5.46, 23.161], [5.0, 3.36, 12.23], [5.236, 8.047, 24.264], [5.108, 0.521, 19.163], [1.817, 5.069, 19.14], [6.981, 0.21, 23.161], [3.53, 5.177, 21.059], [6.979, 1.65, 24.689], [8.916, 2.279, 19.457], [10.483, 9.343, 24.627], [1.731, 6.573, 22.872], [0.124, 6.603, 17.432], [8.524, 3.947, 20.542], [1.73, 1.324, 22.868], [2.157, 7.151, 15.094], [8.727, 2.796, 24.265], [10.322, 0.93, 18.783], [1.564, 10.227, 18.534], [10.26, 0.032, 20.86], [6.977, 1.4, 19.268], [4.724, 5.594, 15.863], [1.728, 2.796, 24.261], [6.986, 9.343, 24.637], [5.637, 3.239, 15.371], [7.863, 9.838, 15.715], [3.483, 6.904, 24.684], [5.617, 8.342, 15.697], [10.464, 4.842, 21.028], [5.36, 4.051, 20.421], [1.94, 3.782, 20.605], [3.084, 1.052, 19.255], [10.48, 1.649, 24.685], [3.481, 5.46, 23.159], [8.732, 6.574, 22.873], [9.71, 10.466, 15.332], [3.394, 6.48, 19.368], [8.73, 1.327, 22.872], [1.131, 2.999, 14.582], [4.138, 7.809, 20.505], [3.485, 9.346, 24.635], [10.484, 6.901, 24.688], [10.112, 1.193, 16.85], [8.756, 9.348, 20.563], [5.238, 9.294, 22.679], [5.231, 1.323, 22.875], [3.49, 0.034, 21.007], [8.734, 8.047, 24.262], [6.98, 5.459, 23.162], [9.257, 7.551, 20.099], [4.999, 5.396, 18.823], [3.48, 0.21, 23.158], [6.971, 4.092, 24.638], [1.737, 9.295, 22.674], [2.722, 3.971, 14.159], [5.227, 2.798, 24.263], [6.155, 3.232, 18.64], [6.995, 10.399, 20.998], [5.149, 9.447, 20.515], [8.722, 4.046, 22.68], [6.985, 6.9, 24.689], [1.728, 4.045, 22.678], [0.017, 6.22, 19.414], [10.473, 4.092, 24.635], [3.476, 4.095, 24.636], [6.695, 1.211, 17.121], [1.551, 7.63, 19.343], [6.35, 1.171, 13.356], [3.941, 7.634, 14.967], [1.778, 1.197, 15.078], [6.997, 5.216, 20.997], [1.276, 10.046, 11.512], [3.689, 2.783, 20.219], [7.349, 6.44, 17.1], [3.261, 1.446, 17.284], [1.523, 8.318, 17.344], [9.296, 5.108, 16.618], [9.221, 0.693, 11.909], [4.478, 0.716, 15.071], [4.44, 6.273, 13.444], [6.53, 1.289, 15.274], [8.507, 10.288, 18.766], [10.314, 9.703, 13.576], [7.809, 3.851, 16.494], [9.098, 6.095, 14.855], [4.956, 1.561, 11.672], [7.104, 8.391, 17.182], [3.311, 7.446, 17.51], [9.07, 4.922, 18.809], [1.276, 2.16, 19.627], [10.388, 5.557, 12.615], [6.109, 4.681, 17.105], [4.56, 4.465, 14.118], [10.376, 9.024, 16.623]]}, "structure_after_r2SCAN": {"cell_angstrom": [10.5, 10.5, 30.0], "elements": "O Si O O Si O O O Si O O O Si Si O O Si O O Si Si Si O O O O O O O Si Si O O Si O Si Si O Si O O O O O O O Si O O Si O Si O Si O Si O O O Si O O O Si O O Si Si O O O O O O Hf O O Hf O Hf O Hf O O Hf O O O O O O Hf O O Hf Hf O O Hf O Hf O O O O O O Hf Hf Hf O Hf O Hf Hf O Hf O O O O Hf O O O Hf Hf O O Hf O O O Hf O O Hf O O O Hf O O O O O U O O O O O O U Zr O O O U O O O O U Zr O O O O Zr Zr O", "tags": "1110100111100111100000000110110111001101000010001111101001101001000010112221222212112121221121211111221121111122211211221122122112221211122212211111111111111111111111111111", "positions_angstrom": [[2.595, 8.992, 15.93], [10.252, 9.778, 11.821], [5.962, 6.163, 9.192], [5.727, 4.44, 7.398], [8.814, 5.902, 13.172], [9.86, 3.636, 5.999], [4.069, 10.345, 7.737], [7.478, 7.79, 10.435], [9.004, 1.792, 12.716], [6.866, 3.828, 9.744], [7.484, 5.614, 12.177], [3.89, 1.062, 5.395], [5.192, 7.603, 6.183], [4.541, 8.423, 11.774], [1.251, 4.446, 10.097], [3.224, 5.783, 9.173], [1.625, 5.859, 9.296], [2.062, 2.992, 5.747], [9.553, 6.292, 6.157], [6.739, 4.906, 8.556], [4.602, 10.347, 6.192], [10.162, 10.208, 6.625], [0.714, 2.523, 7.935], [4.682, 3.587, 5.311], [3.867, 2.398, 7.653], [8.531, 7.537, 12.988], [2.813, 1.564, 12.185], [0.279, 1.008, 5.827], [8.902, 2.231, 9.317], [8.499, 8.597, 9.476], [3.622, 2.554, 6.034], [0.731, 6.694, 10.417], [4.281, 7.822, 10.281], [7.294, 7.234, 11.933], [6.201, 0.14, 6.36], [4.479, 6.776, 9.026], [2.956, 0.101, 15.771], [0.709, 1.684, 10.295], [4.22, 1.172, 8.679], [3.12, 0.94, 9.851], [7.399, 4.626, 5.423], [4.439, 8.884, 5.485], [8.222, 4.952, 7.87], [5.248, 6.187, 5.388], [5.515, 1.457, 9.575], [1.017, 6.368, 7.864], [5.783, 4.693, 5.806], [9.318, 7.638, 8.492], [-0.052, 3.286, 15.999], [0.098, 5.263, 10.976], [5.921, 7.792, 18.732], [1.932, 0.924, 10.983], [8.544, 1.215, 14.178], [8.778, 4.847, 6.323], [5.903, 7.834, 12.433], [7.301, 9.563, 6.862], [8.658, 9.953, 6.084], [7.988, 2.728, 11.827], [-0.115, 2.577, 12.96], [10.303, 7.266, 7.248], [4.906, 10.034, 11.47], [10.142, 0.188, 8.179], [4.367, 7.405, 7.553], [8.281, 3.341, 10.337], [7.586, 9.566, 8.465], [0.325, 8.695, 6.594], [10.347, 1.604, 8.946], [0.586, 2.57, 6.319], [9.243, 4.631, 10.377], [6.732, 8.081, 6.46], [9.623, 9.03, 10.536], [3.468, 8.43, 12.953], [8.252, 8.43, 22.438], [4.752, 5.707, 22.637], [1.253, 7.182, 24.023], [6.337, 1.821, 20.772], [2.994, 0.786, 24.446], [9.999, -0.655, 22.916], [4.746, 3.178, 22.44], [9.999, 4.594, 22.923], [4.88, 3.305, 12.1], [4.755, 7.181, 24.027], [4.678, -0.306, 18.972], [1.333, 4.274, 18.893], [6.5, -0.657, 22.924], [3.034, 4.376, 20.808], [6.498, 0.783, 24.452], [8.454, 1.398, 19.312], [10.002, 8.477, 24.39], [1.25, 5.707, 22.635], [-0.377, 5.914, 17.165], [8.008, 3.151, 20.269], [1.249, 0.458, 22.631], [1.845, 6.753, 14.962], [8.246, 1.93, 24.028], [9.883, 0.112, 18.6], [1.125, 9.441, 18.235], [9.793, -0.849, 20.574], [6.503, 0.624, 19.174], [4.507, 5.263, 15.72], [1.247, 1.929, 24.024], [6.506, 8.477, 24.4], [5.009, 2.775, 15.443], [7.444, 9.565, 15.429], [3.002, 6.037, 24.446], [5.37, 7.858, 15.71], [9.971, 4.021, 20.756], [4.875, 3.273, 20.248], [1.452, 2.984, 20.372], [2.657, 0.263, 19.076], [9.999, 0.782, 24.448], [3.0, 4.594, 22.922], [8.251, 5.708, 22.636], [9.35, 9.924, 15.094], [2.883, 5.701, 19.128], [8.249, 0.46, 22.634], [0.991, 2.543, 14.578], [3.696, 6.963, 20.274], [3.004, 8.479, 24.398], [10.004, 6.035, 24.451], [9.797, 0.507, 16.657], [8.284, 8.476, 20.341], [4.758, 8.428, 22.442], [4.75, 0.456, 22.638], [3.018, -0.831, 20.765], [8.253, 7.181, 24.024], [6.5, 4.593, 22.925], [8.769, 6.686, 19.864], [4.447, 4.579, 18.564], [3.0, -0.656, 22.921], [6.49, 3.225, 24.401], [1.256, 8.428, 22.437], [2.39, 3.791, 14.205], [4.746, 1.931, 24.026], [5.987, 2.655, 18.57], [6.55, 9.563, 20.757], [4.684, 8.605, 20.318], [8.241, 3.18, 22.443], [6.504, 6.033, 24.452], [1.247, 3.178, 22.441], [-0.441, 5.414, 19.149], [9.992, 3.225, 24.397], [2.995, 3.228, 24.398], [6.305, 0.61, 17.1], [1.071, 6.862, 19.035], [6.131, 1.243, 13.285], [3.687, 7.274, 14.847], [1.791, 0.771, 14.865], [6.514, 4.432, 20.769], [1.324, 10.004, 11.389], [3.23, 1.982, 20.006], [7.042, 5.773, 16.935], [2.97, 0.838, 17.19], [1.082, 7.599, 17.04], [8.876, 4.372, 16.385], [9.247, 0.559, 11.726], [4.444, 0.134, 15.078], [4.128, 5.96, 13.324], [6.352, 1.062, 15.297], [8.093, 9.34, 18.446], [10.291, 9.431, 13.382], [7.35, 3.036, 16.156], [8.672, 5.316, 14.615], [4.903, 1.481, 11.639], [6.87, 7.804, 17.115], [2.885, 6.787, 17.304], [8.644, 4.089, 18.511], [0.819, 1.329, 19.427], [10.26, 5.466, 12.542], [5.721, 4.136, 17.007], [4.238, 4.132, 14.041], [9.948, 8.31, 16.223]]}, "run_times": ["melt and quench of 2 cells with the learned potential PET-MAD, 64 runs (172 atoms): 4,223 to 6,069 s each on 4 vCPUs (AMD EPYC).", "r²SCAN relaxation, 127 runs (172 atoms): 439 to 5,403 s each on 16 vCPUs (AMD EPYC, Intel Xeon).", "HSE06 single point, 4 runs (172 atoms): 706 to 1,193 s each on 16 vCPUs (AMD EPYC, Intel Xeon)."]}